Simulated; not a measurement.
{"formula": "La2Au5Sn3", "space_group": "C2/c", "property": "Bader charges", "method": {"name": "r²SCAN, with Bader's analysis of the density", "program": "our DFT code", "known_error": "In our tests on over 100 crystals, our DFT code's and VASP's mean charges of an element differed by 0.01 e in the median, and by about 0.3 e at most, in perchlorates, where our DFT code's match a calculation with all the electrons."}, "notes": ["Sites are numbered by element in the order of the structure's list, and are given only where an element's atoms differ by 0.05 e or more.", "A Bader charge is not an oxidation state: in a salt it's usually smaller, and in an alloy it also counts how the atoms share the space.", "Our own script averages the atoms' charges, and gives any maximum of the density on a bond between two like atoms of a non-metal or metalloid to those atoms.", "Electrons between the atoms, as in an electride, count as an atom's unless the density has a maximum there.", "The values leave out spin–orbit coupling."], "values": {"mean_charges_e": {"La": 1.67, "Au": -0.88, "Sn": 0.35}, "charges_of_unlike_sites_e": {"Au1": -0.95, "Au2": -0.67, "Au3": -0.76, "Au4": -1.0, "Sn1": 0.44, "Sn2": 0.31}, "mean_basin_volumes_Å3": {"La": 23.8, "Au": 25.2, "Sn": 21.8}}, "structure": {"cell": {"a": 12.912, "b": 12.943, "c": 6.612, "beta": 120.2}, "sites": [["La", "8f", 0.2368, 0.1286, 0.2458], ["Au", "4e", 0, 0.0133, 0.25], ["Au", "4e", 0, 0.2469, 0.25], ["Au", "4e", 0, 0.7267, 0.25], ["Au", "8f", 0.1441, 0.3832, 0.1732], ["Sn", "4e", 0, 0.5099, 0.25], ["Sn", "8f", 0.1231, 0.131, 0.649]], "relaxed_in": "r²SCAN", "starting_structure": "a calculated one from the Alexandria database"}, "ground_state": {"method": "r²SCAN", "program": "our DFT code", "energy_above_hull_meV_per_atom": 20, "magnetic_order": "none"}, "run_times": {"this_property": ["Our DFT code, r²SCAN single point with Bader charges (20 atoms, 245 k-points): 63 s on 16 vCPUs (Intel Xeon)."]}}